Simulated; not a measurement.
{"series": "The residual resistivity of RuAl (CsCl type) with vacancies on sites of Al", "what_changes": "their number", "about": "These values are gathered from the members' own records, and the series may have further members that aren't given here. A pair of members is compared in the methods that have both. The methods disagree on it if two put it in opposite orders, each by more than any stated margin, and it's otherwise too close to tell if one is within that margin. Signs are counted likewise. A percentage is null where the mean size is within the margin. Agreement between methods doesn't show that they're right.", "quantities": [{"quantity": "the residual resistivity, in µΩ·cm", "methods_and_checks": ["The Kubo–Greenwood formula on plane-wave DFT in VASP, with our own extrapolation from an added scattering rate η to none, in three random supercells of about 200 sites, with their atoms at rest after relaxations by a learned potential and then PBEsol. The cells' scatter leaves a value unsure by several per cent or more, in all the methods alike, so close members' order is unsure. We didn't calculate whether a crystal would hold so much disorder. We compared about 680 of our results with about 3 defects for each 100 sites, in PBEsol, with the dilute limit by another method and program, which they needn't match exactly. In hosts with ample carriers, about 530 defects with no spin gave a median of 0.99 times that limit, with four fifths between 0.78 and 1.22 times, and all between 0.3 and 2.5. Another 70 weak scatterers, whose limit is under 5 µΩ·cm, gave 0.8 to 2.3 times, and 34 that were run with spin 0.2 to 1.9. In semimetals and other hosts with few carriers, 46 gave 0.1 to 3.3 times. That leaves out the cases that we call unresolved and ten whose guests lay in another place, and no larger amount was compared. The functionals share these errors, so their spread is no bound on them. This method narrowly passed its lab check on crystals. r²SCAN (or PBEsol, for three with moments) was off by a factor of 1.32 on average, where our limit for passing is 1.35, against the measured residual resistivities of 21 crystals with 2 to 26% of vacancies or solutes. It gave 0.6 to 1.3 times the measured value, but 3.5 times for one nitride whose perfect crystal is unstable. It put in the right order all ten pairs that differ only in amount, and whose measured values differ by over 20%. None had interstitials or exchanged atoms, and none was of NiAl, TiN, Ru, Mo, Rh or Ir."], "members": [{"member": "2.8 for each 100 of all its sites, which is 6% of its Al sites", "note": "Its moments began parallel, and its electrons' spins never flip. Unaligned moments or spin–orbit coupling could raise the value. r²SCAN tends to overestimate metals' moments. These vacancies began as plain ones. In our other runs a lone one on some or all of those sites is only metastable, as it's lower once an atom of the other element has moved into it. We didn't calculate that form's resistivity.", "PBEsol": 16.9, "r²SCAN": 19.5, "LDA": 16.6}, {"member": "6.1 for each 100 of all its sites, which is 12% of its Al sites", "note": "Its moments began parallel, and its electrons' spins never flip. Unaligned moments or spin–orbit coupling could raise the value. r²SCAN tends to overestimate metals' moments. These vacancies began as plain ones. In our other runs a lone one on some or all of those sites is only metastable, as it's lower once an atom of the other element has moved into it. We didn't calculate that form's resistivity.", "PBEsol": 39.0, "r²SCAN": 43.1, "LDA": 38.6}, {"member": "11.8 for each 100 of all its sites, which is 24% of its Al sites", "note": "Its moments began parallel, and its electrons' spins never flip. Unaligned moments or spin–orbit coupling could raise the value. r²SCAN tends to overestimate metals' moments. These vacancies began as plain ones. In our other runs a lone one on some or all of those sites is only metastable, as it's lower once an atom of the other element has moved into it. We didn't calculate that form's resistivity.", "PBEsol": 75.5, "r²SCAN": 83.6, "LDA": 74.7}], "agreement": {"margin": 2.0, "all methods": {"on_each_member's_sign": {"agree": 3, "disagree": 0}, "on_each_pair's_order": {"agree": 3, "disagree": 0}}, "r²SCAN against PBEsol": {"on_each_member's_sign": {"agree": 3, "disagree": 0}, "on_each_pair's_order": {"agree": 3, "disagree": 0}, "mean_difference": 4.93, "mean_absolute_difference_as_percent_of_the_mean_size": 11.3, "mean_absolute_difference_in_changes_between_members_as_percent_of_their_mean_size": 9.4}, "LDA against PBEsol": {"on_each_member's_sign": {"agree": 3, "disagree": 0}, "on_each_pair's_order": {"agree": 3, "disagree": 0}, "mean_difference": -0.5, "mean_absolute_difference_as_percent_of_the_mean_size": 1.1, "mean_absolute_difference_in_changes_between_members_as_percent_of_their_mean_size": 0.9}}}]}